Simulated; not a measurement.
{"formula": "CsPb2AlCl8", "space_group": "P-1", "property": "Bader charges", "method": {"name": "r²SCAN+rVV10, with Bader's analysis of the density", "program": "our DFT code", "known_error": "In our tests on over 100 crystals, our DFT code's and VASP's mean charges of an element differed by 0.01 e in the median, and by about 0.3 e at most, in perchlorates, where our DFT code's match a calculation with all the electrons."}, "notes": ["Sites are numbered by element in the order of the structure's list, and are given only where an element's atoms differ by 0.05 e or more.", "A Bader charge is not an oxidation state: in a salt it's usually smaller, and in an alloy it also counts how the atoms share the space.", "Our own script averages the atoms' charges, and gives any maximum of the density on a bond between two like atoms of a non-metal or metalloid to those atoms.", "The values leave out spin–orbit coupling.", "The remaining notes are on the crystal's structure and ground state.", "Without spin–orbit coupling, the gap in r²SCAN+rVV10 of a halide of Tl or Pb is typically about 10% too narrow.", "With spin–orbit coupling a gap in r²SCAN+rVV10 is usually too narrow, so it needn't be nearer the real one than the gap without."], "values": {"mean_charges_e": {"Cs": 0.89, "Pb": 1.34, "Al": 2.47, "Cl": -0.76}, "charges_of_unlike_sites_e": {"Cl1": -0.79, "Cl2": -0.78, "Cl3": -0.78, "Cl4": -0.67}, "mean_basin_volumes_Å3": {"Cs": 37.1, "Pb": 24.2, "Al": 4.2, "Cl": 31.3}}, "structure": {"cell": {"a": 6.603, "b": 6.678, "c": 8.195, "alpha": 71.65, "beta": 90.65, "gamma": 91.01}, "sites": [["Cs", "1a", 0, 0, 0], ["Pb", "2i", 0.47, 0.4632, 0.2663], ["Al", "1g", 0, 0.5, 0.5], ["Cl", "2i", 0.027, 0.4347, 0.2334], ["Cl", "2i", 0.2468, 0.7624, 0.4116], ["Cl", "2i", 0.245, 0.2503, 0.6151], ["Cl", "2i", 0.4866, 0.7777, 0.9554]], "relaxed_in": "r²SCAN+rVV10", "starting_structure": "a calculated one from the Alexandria database"}, "ground_state": {"method": "r²SCAN+rVV10", "program": "our DFT code", "energy_above_hull_meV_per_atom": 60, "magnetic_order": "none"}, "run_times": {"this_property": ["Our DFT code, r²SCAN+rVV10 single point with Bader charges (12 atoms, 120 k-points): 22 s on 16 vCPUs (Intel Xeon)."]}}